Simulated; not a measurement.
{"formula": "Ti2Ni2GaBi", "space_group": "I-42d", "property": "Bader charges", "method": {"name": "r²SCAN, with Bader's analysis of the density", "program": "our DFT code", "known_error": "In our tests on over 100 crystals, our DFT code's and VASP's mean charges of an element differed by 0.01 e in the median, and by about 0.3 e at most, in perchlorates, where our DFT code's match a calculation with all the electrons."}, "notes": ["A Bader charge is not an oxidation state: in a salt it's usually smaller, and in an alloy it also counts how the atoms share the space.", "Our own script averages the atoms' charges, and gives any maximum of the density on a bond between two like atoms of a non-metal or metalloid to those atoms.", "The values leave out spin–orbit coupling.", "The remaining notes are on the crystal's structure and ground state.", "Without spin–orbit coupling, the gap in r²SCAN of a compound of Pb, Bi or Po can be far wider than the real one, as it is in PbTe and Bi₂Te₃."], "values": {"mean_charges_e": {"Ti": 1.39, "Ni": -1.06, "Ga": -0.17, "Bi": -0.48}, "mean_basin_volumes_Å3": {"Ti": 11.2, "Ni": 16.8, "Ga": 17.9, "Bi": 26.2}}, "structure": {"cell": {"a": 5.861, "c": 11.673}, "sites": [["Ti", "8c", 0, 0, 0.24], ["Ni", "8d", 0.2344, 0.25, 0.125], ["Ga", "4a", 0, 0, 0], ["Bi", "4b", 0, 0, 0.5]], "relaxed_in": "r²SCAN", "starting_structure": "a calculated one from the Open Quantum Materials Database"}, "ground_state": {"method": "r²SCAN", "program": "our DFT code", "energy_above_hull_meV_per_atom": 0, "magnetic_order": "none"}, "run_times": {"this_property": ["Our DFT code, r²SCAN single point with Bader charges (12 atoms, 200 k-points): 33 s on 4 vCPUs (AMD EPYC)."]}}